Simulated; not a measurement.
{"series": "on bare InP(110): HY dissociates at a bond to H", "what_changes": "the molecule HY", "about": "These values are gathered from the members' own records, and the series may have further members that aren't given here. A pair of members is compared in the methods that have both. The methods disagree on it if two put it in opposite orders, each by more than any stated margin, and it's otherwise too close to tell if one is within that margin. Signs are counted likewise. A percentage is null where the mean size is within the margin. Agreement between methods doesn't show that they're right.", "quantities": [{"quantity": "the barrier from the lowest earlier minimum on the surface to the saddle, in eV"}, {"quantity": "the largest rise on the whole way from the reactants to the products, any desorption included, in eV"}, {"quantity": "the saddle's energy from the gas, in eV"}, {"quantity": "the adsorption energy, in eV", "methods_and_checks": ["Plane-wave PAW DFT on slabs in the DFT code, with no zero-point terms. A learned potential proposed the structures, r²SCAN+rVV10 converged them, and any other method is a single point on those. This sort of step missed our check against measurements. Against 2 measured activation energies of water's and methanol's sticking on Si(001), with zero-point terms added, r²SCAN+rVV10 was off by 0.45 eV on average (123% of their mean size), and too low in each. On the same structures the error was 0.27 eV (74%) in HSE06-D3(BJ), 0.33 eV (92%) in rev-vdW-DF2, 0.15 eV (40%) in RPBE. An apparent activation energy of sticking is only a rough measure of the saddle's energy from the gas. No precursor was checked. RPBE has no dispersion term, so can put a state that dispersion binds, as it does a large adsorbed molecule, far too high. The methods' agreement is therefore also counted without it."], "members": [{"member": "H₂", "r²SCAN+rVV10": -0.1, "HSE06-D3(BJ)": -0.12, "rev-vdW-DF2": -0.07, "RPBE": 0.05, "ωB97M-V": -0.12}, {"member": "H₂O", "r²SCAN+rVV10": -0.99, "HSE06-D3(BJ)": -0.92, "rev-vdW-DF2": -0.84, "RPBE": -0.49, "ωB97M-V": -0.94}, {"member": "H₂S", "r²SCAN+rVV10": -0.89, "HSE06-D3(BJ)": -0.97, "rev-vdW-DF2": -0.79, "RPBE": -0.33, "ωB97M-V": -0.79}, {"member": "MeOH", "r²SCAN+rVV10": -1.02, "HSE06-D3(BJ)": -0.99, "rev-vdW-DF2": -0.87, "RPBE": -0.41, "ωB97M-V": -1.02}, {"member": "NH₃", "r²SCAN+rVV10": -1.27, "HSE06-D3(BJ)": -1.26, "rev-vdW-DF2": -1.11, "RPBE": -0.72, "ωB97M-V": -1.26}, {"member": "N₂H₄", "r²SCAN+rVV10": -1.36, "HSE06-D3(BJ)": -1.35, "rev-vdW-DF2": -1.19, "RPBE": -0.7, "ωB97M-V": -1.33}], "agreement": {"margin": 0.03, "all methods but RPBE": {"on_each_member's_sign": {"agree": 6, "disagree": 0}, "on_each_pair's_order": {"agree": 12, "disagree": 1, "too_close_to_tell": 2}}, "all methods": {"on_each_member's_sign": {"agree": 5, "disagree": 1}, "on_each_pair's_order": {"agree": 11, "disagree": 2, "too_close_to_tell": 2}}, "HSE06-D3(BJ) against r²SCAN+rVV10": {"on_each_member's_sign": {"agree": 6, "disagree": 0}, "on_each_pair's_order": {"agree": 12, "disagree": 1, "too_close_to_tell": 2}, "mean_difference": 0.00333, "mean_absolute_difference_as_percent_of_the_mean_size": 3.9, "mean_absolute_difference_in_changes_between_members_as_percent_of_their_mean_size": 12.0}, "rev-vdW-DF2 against r²SCAN+rVV10": {"on_each_member's_sign": {"agree": 6, "disagree": 0}, "on_each_pair's_order": {"agree": 14, "disagree": 0, "too_close_to_tell": 1}, "mean_difference": 0.127, "mean_absolute_difference_as_percent_of_the_mean_size": 13.5, "mean_absolute_difference_in_changes_between_members_as_percent_of_their_mean_size": 11.8}, "ωB97M-V against r²SCAN+rVV10": {"on_each_member's_sign": {"agree": 6, "disagree": 0}, "on_each_pair's_order": {"agree": 14, "disagree": 0, "too_close_to_tell": 1}, "mean_difference": 0.0283, "mean_absolute_difference_as_percent_of_the_mean_size": 3.7, "mean_absolute_difference_in_changes_between_members_as_percent_of_their_mean_size": 10.3}, "RPBE against r²SCAN+rVV10": {"on_each_member's_sign": {"agree": 5, "disagree": 1}, "on_each_pair's_order": {"agree": 13, "disagree": 0, "too_close_to_tell": 2}, "mean_difference": 0.505, "mean_absolute_difference_as_percent_of_the_mean_size": 53.8, "mean_absolute_difference_in_changes_between_members_as_percent_of_their_mean_size": 38.7}}}, {"quantity": "the reaction energy, in eV", "methods_and_checks": ["Plane-wave PAW DFT on slabs in the DFT code, with no zero-point terms. A learned potential proposed the structures, r²SCAN+rVV10 converged them, and any other method is a single point on those. This sort of step missed our check against measurements. Against 2 measured activation energies of water's and methanol's sticking on Si(001), with zero-point terms added, r²SCAN+rVV10 was off by 0.45 eV on average (123% of their mean size), and too low in each. On the same structures the error was 0.27 eV (74%) in HSE06-D3(BJ), 0.33 eV (92%) in rev-vdW-DF2, 0.15 eV (40%) in RPBE. An apparent activation energy of sticking is only a rough measure of the saddle's energy from the gas. No precursor was checked. RPBE has no dispersion term, so can put a state that dispersion binds, as it does a large adsorbed molecule, far too high. The methods' agreement is therefore also counted without it."], "members": [{"member": "H₂", "r²SCAN+rVV10": -0.28, "HSE06-D3(BJ)": -0.35, "rev-vdW-DF2": -0.17, "RPBE": -0.01, "ωB97M-V": -0.38}, {"member": "H₂O", "r²SCAN+rVV10": -0.48, "HSE06-D3(BJ)": -0.4, "rev-vdW-DF2": -0.36, "RPBE": -0.06, "ωB97M-V": -0.46}, {"member": "H₂S", "r²SCAN+rVV10": -1.16, "HSE06-D3(BJ)": -1.25, "rev-vdW-DF2": -1.02, "RPBE": -0.61, "ωB97M-V": -1.17}, {"member": "MeOH", "r²SCAN+rVV10": -0.48, "HSE06-D3(BJ)": -0.41, "rev-vdW-DF2": -0.37, "RPBE": 0.06, "ωB97M-V": -0.46}, {"member": "NH₃", "r²SCAN+rVV10": -0.17, "HSE06-D3(BJ)": -0.15, "rev-vdW-DF2": -0.07, "RPBE": 0.28, "ωB97M-V": -0.19}, {"member": "N₂H₄", "r²SCAN+rVV10": -0.81, "HSE06-D3(BJ)": -0.7, "rev-vdW-DF2": -0.64, "RPBE": 0.02, "ωB97M-V": -0.73}], "agreement": {"margin": 0.03, "all methods but RPBE": {"on_each_member's_sign": {"agree": 6, "disagree": 0}, "on_each_pair's_order": {"agree": 14, "disagree": 0, "too_close_to_tell": 1}}, "all methods": {"on_each_member's_sign": {"agree": 2, "disagree": 2, "too_close_to_tell": 2}, "on_each_pair's_order": {"agree": 11, "disagree": 2, "too_close_to_tell": 2}}, "HSE06-D3(BJ) against r²SCAN+rVV10": {"on_each_member's_sign": {"agree": 6, "disagree": 0}, "on_each_pair's_order": {"agree": 14, "disagree": 0, "too_close_to_tell": 1}, "mean_difference": 0.02, "mean_absolute_difference_as_percent_of_the_mean_size": 13.0, "mean_absolute_difference_in_changes_between_members_as_percent_of_their_mean_size": 22.9}, "rev-vdW-DF2 against r²SCAN+rVV10": {"on_each_member's_sign": {"agree": 6, "disagree": 0}, "on_each_pair's_order": {"agree": 14, "disagree": 0, "too_close_to_tell": 1}, "mean_difference": 0.125, "mean_absolute_difference_as_percent_of_the_mean_size": 22.2, "mean_absolute_difference_in_changes_between_members_as_percent_of_their_mean_size": 6.9}, "ωB97M-V against r²SCAN+rVV10": {"on_each_member's_sign": {"agree": 6, "disagree": 0}, "on_each_pair's_order": {"agree": 14, "disagree": 0, "too_close_to_tell": 1}, "mean_difference": -0.00167, "mean_absolute_difference_as_percent_of_the_mean_size": 7.4, "mean_absolute_difference_in_changes_between_members_as_percent_of_their_mean_size": 16.1}, "RPBE against r²SCAN+rVV10": {"on_each_member's_sign": {"agree": 2, "disagree": 2, "too_close_to_tell": 2}, "on_each_pair's_order": {"agree": 11, "disagree": 2, "too_close_to_tell": 2}, "mean_difference": 0.51, "mean_absolute_difference_as_percent_of_the_mean_size": 90.5, "mean_absolute_difference_in_changes_between_members_as_percent_of_their_mean_size": 50.2}}}]}